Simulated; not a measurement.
{"formula": "BaIn2As2O7", "space_group": "R32", "property": "band gap under pressure", "method": {"name": "r²SCAN, from cells of slightly less and more volume with the shape and atoms relaxed, at 0 K", "program": "dft", "known_error": "In our tests of r²SCAN on nine mostly stiff crystals without moments, the gap's dE/d ln V was on average 1.0 eV from the measured one and its dE/dP 7 meV per GPa, though a soft crystal's error per GPa can be many times that."}, "notes": ["The remaining notes are on the crystal's structure and ground state.", "The gap in r²SCAN is typically 20 to 30% too narrow, by our tests."], "caution": "Some of these results are doubtful; see the notes after them.", "values": {"gap_slope_with_pressure_meV_per_GPa": 70.2, "gap_slope_with_log_volume_eV": -3.72, "least_direct_gap_slope_with_log_volume_eV": -3.74, "hydrostatic_bulk_modulus_GPa": 53.1}, "structure": {"cell": {"a": 5.569, "c": 26.975}, "sites": [["Ba", "3a", 0, 0, 0], ["In", "6c", 0, 0, 0.4275], ["As", "6c", 0, 0, 0.2388], ["O", "3b", 0, 0, 0.5], ["O", "18f", 0.0423, 0.2964, 0.2716]], "relaxed_in": "r²SCAN", "starting_structure": "a calculated one from the Open Quantum Materials Database"}, "ground_state": {"method": "r²SCAN", "program": "dft", "energy_above_hull_meV_per_atom": 138, "band_gap_eV": 3.48, "magnetic_order": "none"}, "notes_on_the_results": {"notes": ["With 2% less and more volume (steps of 0.02 in ln V), and the shape and atoms relaxed, the pressure changes by +1.09 and −1.03 GPa, which is a bulk modulus of 53.1 GPa. Each 1% of volume changes a by 0.21% and c by 0.58%.", "The r²SCAN gap changes by +73 meV when squeezed and by −76 meV when stretched, so dE/d ln V is −3.72 eV and dE/dP is 70.2 meV per GPa.", "The gap stays direct, so the least direct gap has nearly the same slope.", "Its elastic constants didn't settle whether the structure is mechanically stable, and these results are for it with its symmetry kept."]}, "run_times": {"this_property": ["r²SCAN relaxation in a fixed cell, 5 runs (12 atoms, 196 k-points): from 10 s (2 steps) to 18 s (4 steps) on 16 vCPUs (AMD EPYC), summing to 68 s.", "r²SCAN single point with band energies, 3 runs (12 atoms, bands at 27 k-points): from 9 s (49 k-points) to 10 s (32 k-points) on 4 vCPUs (AMD EPYC), summing to 28 s.", "Together these used 20 vCPU-minutes."]}}